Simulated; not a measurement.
{"formula": "Cu2HgSnTe4", "space_group": "I-42m", "property": "Seebeck coefficient against doping and temperature", "of": {"carriers": "holes"}, "method": {"name": "Boltzmann equation at a constant relaxation time, on HSE06's bands with spin–orbit coupling, as our own script fitted them to its levels and r²SCAN's", "program": "The DFT code and BoltzTraP2 26.3.1", "known_error": "In our tests on five undoped semimetals at 300 K, it had the wrong sign in two, and missed the measured coefficients by 8 to 79 μV/K, while it gave another, Fe₂VAl, a false gap of about 1 eV. Our only test on a doped crystal whose bands overlap by over 0.1 eV in r²SCAN was Cu₃SbSe₄, which is really a semiconductor, and there it missed measured coefficients by up to 370 μV/K."}, "notes": ["BoltzTraP2 interpolated the bands from 188 k-points that symmetry leaves distinct, and misses further points near the edges by about 2 meV.", "The undoped values hang on the gap, and the coefficient above all on the assumption that electrons and holes have the same relaxation time.", "Each mass is that of one parabolic band with as many holes and the same conductivity or Seebeck coefficient. Those are of the holes alone, and count the undoped crystal's own among them.", "The values without an axis are for grains of all orientations side by side.", "While one sign of carrier conducts, the coefficient depends on how the relaxation time changes with energy, and not on its length. The second set of values has scattering in proportion to the density of states, which in doped crystals missed measurements by more, nearly always falling short, and sometimes had the wrong sign.", "Doping only moves the Fermi level in the static crystal's bands, which is crude at 10²¹ per cm³. Phonon drag and polarons are left out, and whether the crystal can be so doped or so heated isn't calculated.", "The remaining notes are on the crystal's structure and ground state.", "r²SCAN+rVV10 puts Cu's and Ag's filled d levels too high, so such a compound's gap is typically 0.6 to 1.1 eV too narrow, and can close."], "caution": "Some of these results are doubtful; see the notes after them.", "values": {"net_doping_per_cm3": [1e+18, 1e+19, 1e+20, 1e+21], "seebeck_coefficient_microvolt_per_K": {"300 K": [327, 185, 88, 28], "600 K": [-54, 224, 149, 55], "900 K": [-76, 38, 190, 81]}, "seebeck_coefficient_with_scattering_by_density_of_states_microvolt_per_K": {"300 K": [238, 93, 48, 10], "600 K": [-145, 78, 81, 16], "900 K": [-141, -96, 90, 23]}, "seebeck_coefficient_by_axis_microvolt_per_K": {"a": {"300 K": [332, 186, 90, 29], "600 K": [-69, 219, 152, 56], "900 K": [-88, 26, 192, 81]}, "c": {"300 K": [320, 182, 86, 27], "600 K": [-26, 232, 145, 54], "900 K": [-53, 61, 186, 79]}}, "conductivity_over_relaxation_time_1e18_per_ohm_m_s": {"300 K": [0.097, 0.81, 6.3, 50], "600 K": [0.51, 0.8, 6.2, 49], "900 K": [1.8, 1.7, 6.0, 48]}, "conductivity_over_relaxation_time_by_axis_1e18_per_ohm_m_s": {"a": {"300 K": [0.089, 0.76, 5.9, 49], "600 K": [0.5, 0.76, 5.8, 48], "900 K": [1.8, 1.7, 5.7, 47]}, "c": {"300 K": [0.11, 0.9, 7.3, 51], "600 K": [0.53, 0.89, 6.9, 50], "900 K": [1.8, 1.8, 6.5, 49]}}, "undoped_seebeck_coefficient_microvolt_per_K": {"300 K": -128, "600 K": -110, "900 K": -88}, "undoped_seebeck_coefficient_with_scattering_by_density_of_states_microvolt_per_K": {"300 K": -175, "600 K": -170, "900 K": -144}, "undoped_seebeck_coefficient_by_axis_microvolt_per_K": {"a": {"300 K": -150, "600 K": -123, "900 K": -100}, "c": {"300 K": -91, "600 K": -83, "900 K": -65}}, "undoped_conductivity_over_relaxation_time_1e18_per_ohm_m_s": {"300 K": 0.031, "600 K": 0.54, "900 K": 1.8}, "undoped_conductivity_over_relaxation_time_by_axis_1e18_per_ohm_m_s": {"a": {"300 K": 0.03, "600 K": 0.54, "900 K": 1.9}, "c": {"300 K": 0.033, "600 K": 0.55, "900 K": 1.8}}, "undoped_carriers_of_each_sign_per_cm3": {"300 K": 1.2e+17, "600 K": 2.4e+18, "900 K": 9e+18}, "fermi_level_below_the_valence_band_top_eV": {"300 K": [-0.04, 0.03, 0.15, 0.48], "600 K": [-0.1, -0.03, 0.13, 0.48], "900 K": [-0.12, -0.08, 0.09, 0.46]}, "conductivity_mass_in_electron_masses": {"300 K": [0.3, 0.35, 0.44, 0.57], "600 K": [0.4, 0.41, 0.46, 0.58], "900 K": [0.45, 0.45, 0.48, 0.59]}, "seebeck_mass_in_electron_masses": {"300 K": [0.33, 0.39, 0.67, 0.95], "600 K": [0.52, 0.54, 0.66, 0.94], "900 K": [0.63, 0.64, 0.69, 0.94]}, "highest_power_factor_over_relaxation_time_1e10_W_per_m_K2_s": {"300 K": 4.9, "600 K": 15, "900 K": 31}, "doping_at_that_power_factor_per_cm3": {"300 K": 1e+20, "600 K": 9e+20, "900 K": 9e+20}, "seebeck_coefficient_at_that_power_factor_microvolt_per_K": {"300 K": 88, "600 K": 58, "900 K": 83}, "with_a_coefficient_of_at_least_100_microvolt_per_K": {"highest_power_factor_over_relaxation_time_1e10_W_per_m_K2_s": {"300 K": 4.8, "600 K": 14, "900 K": 30}, "doping_at_that_power_factor_per_cm3": {"300 K": 7e+19, "600 K": 2e+20, "900 K": 6e+20}, "seebeck_coefficient_at_that_power_factor_microvolt_per_K": {"300 K": 101, "600 K": 120, "900 K": 101}}, "gap_of_these_bands_eV": 0.19}, "structure": {"cell": {"a": 6.222, "c": 12.291}, "sites": [["Cu", "4d", 0, 0.5, 0.25], ["Hg", "2a", 0, 0, 0], ["Sn", "2b", 0, 0, 0.5], ["Te", "8i", 0.2476, 0.2476, 0.3574]], "relaxed_in": "r²SCAN+rVV10", "starting_structure": "a calculated one from the Materials Project"}, "ground_state": {"method": "r²SCAN+rVV10", "program": "dft", "energy_above_hull_meV_per_atom": 2, "magnetic_order": "none"}, "notes_on_the_results": {"notes": ["The bands are r²SCAN's, corrected by a fit to HSE06's own levels at 47 k-points. Near the edges the fit misses a point that is left out of it by about 17 meV, on average.", "The bands have a gap of 0.19 eV, against an overlap of 0.24 eV in r²SCAN with spin–orbit coupling. HSE06 was made self-consistent on a thin k-mesh, which can widen a narrow gap by about 0.05 eV.", "Within 0.3 eV of their top, the valence bands have maxima at Γ (one valley) and at Γ (one valley, 0.07 eV lower).", "If the real crystal has a gap, even HSE06 may leave it too narrow or closed, since the structure was relaxed without one, which can move the bonds that set it.", "The undoped crystal's own electrons and holes change the coefficient by 10 μV/K or more up to 10¹⁸ per cm³ at 300 K, up to 10¹⁹ at 600 K and up to 10²⁰ at 900 K, and the second set's often at heavier doping and lower temperature too. Those values, of which some even have their sign reversed, hang on the gap, and on giving electrons and holes the same relaxation time.", "The highest power factor is sought among the dopings of 10¹⁷ to 10²¹ per cm³ that give the coefficient the carriers' own sign, and leave the Fermi level within 0.5 eV of the gap. At 300, 600 and 900 K its coefficient is under 100 μV/K in size, so the carriers' own conduction of heat would leave a poor thermoelectric."]}, "run_times": {"this_property": ["r²SCAN single point, 2 runs (8 atoms): 9 s (36 k-points) and 18 s (392 k-points) on 4 vCPUs (AMD EPYC).", "r²SCAN single point with band energies, 2 runs (8 atoms, 200 k-points): 12 s (bands at 100 k-points) and 48 s (bands at 301 k-points) on 16 vCPUs (AMD EPYC).", "r²SCAN single point with band energies (8 atoms, 200 k-points, bands at 7 k-points): 14 s on 4 vCPUs (AMD EPYC).", "r²SCAN+SOC single point with band energies, 10 runs (8 atoms, 245 k-points): from 44 s (bands at 8 k-points) to 1.8 min (bands at 22 k-points) on 16 vCPUs (AMD EPYC), summing to 15 min.", "Gaussian-process model of a hybrid's correction to the bands, 4 runs: 1 to 3 s each on 4 vCPUs (AMD EPYC), summing to 7 s.", "HSE06+SOC single point with band energies, 3 runs (8 atoms, 16 k-points, light settings): from 8.5 min (bands at 18 k-points) to 9.4 min (bands at 12 k-points) on 16 vCPUs (AMD EPYC), summing to 26 min.", "BoltzTraP2, band interpolation and Boltzmann transport (8 atoms, 8 bands, 188 irreducible k-points): 5 s on 4 vCPUs (AMD EPYC).", "BoltzTraP2, band interpolation and search for valleys (8 atoms, 8 bands, 188 irreducible k-points): 4 s on 4 vCPUs (AMD EPYC).", "Together these used 11 vCPU-hours."]}}